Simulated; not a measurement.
{"formula": "SrRuO3", "space_group": "C222_1", "property": "relaxed structure and formation energy", "method": {"name": "r²SCAN", "program": "dft", "known_error": "On oxides and halides in our tests, it missed measured formation enthalpies by 0.07 eV per atom and volumes by 1% on average. Its competing phases and elements may have used any of our builds. Put on one zero, their energies agreed within 0.13 meV per atom in nine of ten, but about one magnetic run in fifty ended in another state."}, "notes": ["A learned potential took the relaxation's first steps, and DFT finished it. No distortion of lower symmetry was looked for, except any that an order of spins or orbitals brings, so the crystal may be unstable against one.", "The hull is built from a list of measured and predicted phases of these elements, in the same method. Most of those were relaxed by a learned potential and then loosely by DFT, which in a few left the potential's cell as it was.", "In our tests the cohesive energies of 22 transition metals missed by 0.4 eV per atom on average, and a compound carries its elements' errors in proportion.", "The states at the Fermi level are averaged over about 0.1 eV.", "A label such as Sr1 counts that element's sites, in the structure's order.", "The formation energy is relative to fcc Sr (ferromagnetic in r²SCAN, unlike the real metal; the moments lower that metal by about 8 meV per Sr atom), hcp Ru and O₂ molecules.", "Without a U, r²SCAN can turn an insulating oxide or halide with moments into a metal.", "The calculation leaves out spin–orbit coupling, which is strong on Ru, and can change or remove the moments, and with them the order and any gap.", "r²SCAN can give a metal moments that are too large, or that the real one lacks, and can choose the wrong order."], "values": {"formation_energy_eV_per_atom": -2.025, "energy_above_hull_meV_per_atom": 27, "cohesive_energy_eV_per_atom": 5.35, "band_gap_eV": 0.0, "states_at_fermi_level_per_eV_per_atom": 0.32, "unenhanced_sommerfeld_coefficient_mJ_per_K2_per_mol_of_atoms": 0.76, "density_g_per_cm3": 6.21, "volume_Å3_per_atom": 12.66, "magnetic_order": "antiferromagnetic", "kind_of_order_is_decided_in_this_method": true, "net_moment_μB_per_formula_unit": 0.0, "dimensions_of_bonding": 3, "is_polar": false, "nearest_neighbours_Å": {"Ru–O": 1.96, "Sr–O": 2.48}, "neighbours": {"Sr1": "12 O at 2.55 to 3.20 Å [distorted SrO₁₂ cuboctahedron]", "Sr2": "10 O at 2.48 to 2.88 Å [2 more O at 3.31 Å]", "Ru": "6 O at 1.96 to 2.02 Å and 1 Ru at 2.53 Å [RuO₆ octahedron, angles 84 to 93°]", "O1": "2 Ru at 1.98 Å (167° apart) and 4 Sr (1 at 2.55, 2 at 2.81 and 1 at 3.04 Å)", "O2 and O4": "2 Ru at 1.98 to 2.02 Å (78° apart) and 4 Sr at 2.61 to 3.20 Å", "O3": "2 Ru at 1.96 and 1.99 Å (160° apart) and 3 Sr (1 at 2.48, 1 at 2.68 and 1 at 2.94 Å)"}, "shortest_distances_of_other_pairs_Å": {"Sr–Ru": 3.34, "Sr–Sr": 3.82}, "lowest_mixture_of_other_formulas": [{"formula": "Sr4Ru3O10", "space_group": "Cmce", "share_of_atoms": 0.85, "formation_energy_eV_per_atom": -2.18, "structure_is_from": "the Materials Project"}, {"formula": "RuO2", "space_group": "P4_2/mnm", "share_of_atoms": 0.15, "formation_energy_eV_per_atom": -1.193, "structure_is_from": "the Materials Project"}], "energy_above_that_mixture_meV_per_atom": 8}, "measured": ["Measured on SrRuO3 (Pnma): Sommerfeld coefficient 6.6 mJ/(K²·mol of atoms).", "Measured on SrRuO3 (Pnma): Sommerfeld coefficient 6 mJ/(K² mol of atoms) (from 1 to 7 K, by relaxation calorimetry, on a polycrystal).", "Measured on SrRuO3 (phase not stated): band gap 0 eV (metallic, no gap).", "Measured on SrRuO3 (Pnma): band gap 0 eV (a metal, no gap).", "Measured on SrRuO3 (orthorhombic, Pnma): density 6.484 g/cm³.", "Measured on SrRuO3 (orthorhombic perovskite, Pnma): density 6518 kg/m³.", "Measured on SrRuO3 (orthorhombic perovskite, Pnma): saturation moment per atom 0.28 μB.", "Measured on SrRuO3 (orthorhombic): saturation moment per atom 0.28 μB (low temperature).", "Measured on SrRuO3 (Pnma): volume 12.08 Å³/atom (diffraction)."], "structure": {"cell": {"a": 5.597, "b": 9.635, "c": 9.388}, "sites": [["Sr", "4a", 0.0328, 0, 0], ["Sr", "4b", 0, 0.3454, 0.25], ["Ru", "8c", 0.0365, 0.3309, 0.8828], ["O", "4a", 0.5765, 0, 0], ["O", "4b", 0, 0.8308, 0.25], ["O", "8c", 0.1731, 0.2492, 0.4723], ["O", "8c", 0.2368, 0.4104, 0.7231]], "relaxed_in": "r²SCAN", "before_relaxation": {"source": "a calculated one from the Open Quantum Materials Database", "space_group": "C222_1", "cell": {"a": 5.622, "b": 9.593, "c": 9.415}, "sites": [["Sr", "4a", 0.0331, 0, 0], ["Sr", "4b", 0, 0.3456, 0.25], ["Ru", "8c", 0.0386, 0.3307, 0.8812], ["O", "4a", 0.5851, 0, 0], ["O", "4b", 0, 0.8346, 0.25], ["O", "8c", 0.1657, 0.248, 0.4697], ["O", "8c", 0.2399, 0.4114, 0.7206]]}}, "notes_on_the_results": {"notes": ["Through its 12 O, Sr1 shares faces with 8 Sr and 6 Ru, and corners with 6 Sr and 6 Ru. Through its 10 O, Sr2 shares faces with 6 Sr and 4 Ru, edges with 4 Ru, and corners with 8 Sr. Through its 6 O, Ru shares faces with 5 Sr and 1 Ru, edges with 2 Sr, and corners with 3 Sr and 3 Ru (Ru–O–Ru 160 to 167°).", "The crystal lies 27 meV per atom above another structure of this formula, one from the Materials Project in space group Pnma. That structure has a formation energy of −2.052 eV per atom and 12.1 Å³ per atom, and is listed with 20 atoms in its primitive cell. On its own mesh of k-points, that structure's gap is zero in r²SCAN (a full calculation may find another magnetic order, and a gap that differs by about 1 eV). The Materials Project or the COD lists a sample in that space group.", "The relaxed crystal is itself among the listed phases, one from OQMD."]}, "run_times": {"relaxation_and_ground_state": ["The learned potential PET-MAD, first guess at the structure, which DFT may not use (20 atoms): 13 s on 4 vCPUs (AMD EPYC).", "r²SCAN single point, 2 runs (20 atoms): 15 s (108 k-points, light settings) and 27 s (48 k-points, spin-polarised) on 4 vCPUs (AMD EPYC).", "r²SCAN single point, 13 runs (spin-polarised): from 11 s (20 atoms, 108 k-points, light settings) to 46 s (20 atoms, 360 k-points) on 16 vCPUs (AMD EPYC), summing to 5.5 min.", "r²SCAN relaxation, 2 runs (20 atoms, 180 k-points, spin-polarised): 28 s (6 steps) and 53 s (7 steps) on 16 vCPUs (AMD EPYC).", "r²SCAN single point with band energies (20 atoms, 360 k-points, bands at 242 k-points, spin-polarised): 77 s on 16 vCPUs (AMD EPYC).", "Together these used 2.2 vCPU-hours."]}}